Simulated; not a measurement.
{"formula": "Rb3LaAc2S6", "space_group": "C2/m", "property": "orbital make-up of the electronic states", "method": {"name": "r²SCAN+rVV10, with Löwdin's projections of the states", "program": "our DFT code", "known_error": "In our tests on 61 crystals, our DFT code and VASP agreed within 0.05 eV on a centre and 1 point on a share nine times in ten, but another choice of orbitals often changes a share by 10 to 60% of itself, and typically moves a centre by 0.1 eV, or by 0.3 for an early metal's d and 0.7 for a metal's p."}, "notes": ["Our DFT code projects the states on free atoms' orbitals, made orthogonal by Löwdin's method, and our own script averages over energy, so counts and shares are approximate.", "A shell's centre is the mean energy of the middle 80% of its filled states, over all its element's atoms, and its marks are the means around their 10% and 90% points. Its count includes its share of the bonds, so a formally empty shell has one too.", "Energies are from the valence-band top, and states are counted down to −12 eV, or −17 for Rb 4p, La 5d, Ac 6d and S 3p. A shell may have gaps between its marks, so its centre is a mean and needn't be a level. Weight in a distant band can pull a mark far out, and the centre too.", "The shares of the highest filled and the lowest empty state are means over any states that are degenerate with them. Those within 0.3 eV can differ, since a flatter band nearby can outweigh that state.", "The rest of the states lies in shells that aren't named, such as most elements' outer s, or in no orbital, as between the atoms. Most metals' empty p shells aren't projected on, so their neighbours' counts and shares take in part of that weight.", "The d shells of La and Ac are wide enough to take in part of the neighbours' states, so their weight in the filled states can be too high.", "The f shell of La is empty in the free atom, so its count is mixed in from other states, and its weight in the filled states depends much on the projection.", "The f shell of Ac is empty in the free atom, so its count is mixed in from other states, and its weight in the filled states depends much on the projection.", "These states are calculated without spin–orbit coupling, which would split Rb 4p.", "The remaining notes are on the crystal's structure and ground state.", "The gap in r²SCAN+rVV10 is typically 20 to 30% too narrow, by our tests."], "values": {"filled_shells": {"Rb 4p": {"electrons_per_atom": 6.0, "centre_eV": -9.66, "lower_mark_eV": -10.2, "upper_mark_eV": -9.4}, "La 5d": {"electrons_per_atom": 1.7, "centre_eV": null, "lower_mark_eV": null, "upper_mark_eV": -0.6}, "La 4f": {"electrons_per_atom": 0.2, "centre_eV": -0.43, "lower_mark_eV": -3.2, "upper_mark_eV": -0.1}, "Ac 6d": {"electrons_per_atom": 1.8, "centre_eV": null, "lower_mark_eV": null, "upper_mark_eV": -0.6}, "Ac 5f": {"electrons_per_atom": 0.5, "centre_eV": -1.77, "lower_mark_eV": -10.1, "upper_mark_eV": -0.1}, "S 3p": {"electrons_per_atom": 4.9, "centre_eV": -0.81, "lower_mark_eV": -1.7, "upper_mark_eV": -0.2}}, "shares_within_0.3_eV_of_the_valence_band_top_percent": {"S 3p": 89, "Ac 5f": 4, "Ac 6d": 1, "La 4f": 1, "La 5d": 1, "the rest": 4}, "shares_within_0.3_eV_of_the_conduction_band_bottom_percent": {"Ac 6d": 42, "La 5d": 28, "S 3p": 7, "La 4f": 2, "Ac 5f": 1, "the rest": 20}, "shares_of_the_highest_filled_state_percent": {"S 3p": 89, "Ac 5f": 6, "La 4f": 3, "the rest": 2}, "shares_of_the_lowest_empty_state_percent": {"Ac 6d": 45, "La 5d": 28, "S 3p": 7, "the rest": 21}}, "structure": {"cell": {"a": 19.814, "b": 4.389, "c": 9.153, "beta": 106.6}, "sites": [["Rb", "2a", 0, 0, 0], ["Rb", "4i", 0.3334, 0, 0.6662], ["La", "2c", 0, 0, 0.5], ["Ac", "4i", 0.3346, 0, 0.169], ["S", "4i", 0.1539, 0, 0.6028], ["S", "4i", 0.1759, 0, 0.0602], ["S", "4i", 0.4918, 0, 0.2822]], "relaxed_in": "r²SCAN+rVV10", "starting_structure": "a calculated one from the Alexandria database"}, "ground_state": {"method": "r²SCAN+rVV10", "program": "our DFT code", "energy_above_hull_meV_per_atom": 3, "magnetic_order": "none"}, "notes_on_the_results": {"notes": ["Part of La 5d lies far down, among the s bands, which pull its lower mark down to −10.5 eV, and can pull its centre too, which comes out at −2.16 eV, so neither is given as a value.", "Part of Ac 6d lies far down, among the s bands, which pull its lower mark down to −10.8 eV, and can pull its centre too, which comes out at −2.76 eV, so neither is given as a value.", "The highest energy at which Rb 4p holds most of the states is −9.14 eV, and the next band begins 6.95 eV above that."]}, "run_times": {"this_property": ["Our DFT code, r²SCAN+rVV10 single point with density of states (12 atoms, 108 k-points, 1,183-point k-mesh for the density of states): 1.8 min on 16 vCPUs (Intel Xeon)."]}}